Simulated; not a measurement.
{"formula": "AgMn5Br12", "space_group": "C2/m", "property": "a calculation that gave no result", "of": {"calculation": "a fit to the energies of spin orders", "settings": {"transition": "Néel"}}, "method": {"name": "a fit to the energies of spin orders, for the crystal as relaxed in r²SCAN+U+rVV10 (U = 1.7 eV on Mn)", "program": "The DFT code for the ground state"}, "notes": ["The remaining notes are on the crystal's structure and ground state.", "In our tests on five chlorides and bromides, the gap in r²SCAN with a U was up to 1.5 eV too narrow.", "r²SCAN+U+rVV10 can choose the wrong magnetic order, or give one to a crystal that really has none."], "caution": "The crystal's structure or ground state is in some doubt; see the notes after the results.", "structure": {"cell": {"a": 6.637, "b": 11.681, "c": 12.641, "beta": 81.07}, "sites": [["Ag", "2a", 0, 0, 0], ["Mn", "2d", 0, 0.5, 0.5], ["Mn", "4g", 0, 0.3277, 0], ["Mn", "4h", 0, 0.167, 0.5], ["Br", "4i", 0.1302, 0, 0.6213], ["Br", "4i", 0.2912, 0, 0.118], ["Br", "8j", 0.1304, 0.3336, 0.6214], ["Br", "8j", 0.2171, 0.1726, 0.8745]], "relaxed_in": "r²SCAN+U+rVV10 (U = 1.7 eV on Mn)", "starting_structure": "a calculated one from the Alexandria database"}, "ground_state": {"method": "r²SCAN+U+rVV10", "program": "dft", "energy_above_hull_meV_per_atom": 11, "magnetic_order": "antiferromagnetic"}, "notes_on_the_results": {"notes": ["The calculation in r²SCAN+U+rVV10 (U = 1.7 eV on Mn) gave no ordering temperature. The couplings were to be fitted to the energies of collinear orders. 13 runs were made, in cells of up to 36 atoms, of which 6 are left out, for moments that changed their sizes or directions. The k-meshes have 24 to 45 points. That leaves too few to fix the couplings, so there are no values. Spins that turn over or change size with their order don't follow a Heisenberg model.", "The remaining notes are on the crystal's structure and ground state.", "The crystal's relaxation moved far from the starting structure."]}, "run_times": {"this_calculation": ["r²SCAN+U+rVV10 single point, 13 runs (spin-polarised): from 6 s (18 atoms, 45 k-points) to 44 s (36 atoms, 24 k-points) on 16 vCPUs, summing to 5.3 min."]}}